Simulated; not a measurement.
{"formula": "Er2OS2", "space_group": "P2_1/c", "property": "Bader charges", "method": {"name": "r²SCAN, with Bader's analysis of the density", "program": "our DFT code", "known_error": "In our tests on ten compounds of lanthanides with 4f in the core, our DFT code's charge on the lanthanide was 0.03 to 0.08 e higher than VASP's, and no other element's differed by more."}, "notes": ["Sites are numbered by element in the order of the structure's list, and are given only where an element's atoms differ by 0.05 e or more.", "A Bader charge is not an oxidation state: in a salt it's usually smaller, and in an alloy it also counts how the atoms share the space.", "Our own script averages the atoms' charges, and gives any maximum of the density on a bond between two like atoms of a non-metal or metalloid to those atoms.", "The remaining notes are on the crystal's structure and ground state.", "Er is calculated as trivalent, with its 4f electrons held in the core, so their moment and levels are left out. Its PAW file is pslibrary's, regenerated with an added f projector that was set by agreement with VASP.", "The gap in r²SCAN is usually too narrow, but the 4f levels that are left out, above all Pr's and Tb's, can really lie inside a wide gap, and make the real one narrower still."], "structure": {"cell": {"a": 8.181, "b": 6.801, "c": 6.789, "beta": 99.55}, "sites": [["Er", "4e", 0.0753, 0.1453, 0.3236], ["Er", "4e", 0.3608, 0.5534, 0.2501], ["O", "4e", 0.1164, 0.087, 0.6499], ["S", "4e", 0.1809, 0.6321, 0.5786], ["S", "4e", 0.4242, 0.2227, 0.4694]], "relaxed_in": "r²SCAN", "starting_structure": "a calculated one from the Materials Project"}, "values": {"mean_charges_e": {"Er": 2.06, "O": -1.42, "S": -1.35}, "charges_of_unlike_sites_e": {"Er1": 2.09, "Er2": 2.02}, "mean_basin_volumes_Å3": {"Er": 14.0, "O": 12.6, "S": 26.3}}, "ground_state": {"method": "r²SCAN", "program": "our DFT code", "energy_above_hull_meV_per_atom": 16, "magnetic_order_without_4f_moments": "none"}, "run_times": {"this_property": ["Our DFT code, r²SCAN single point with Bader charges (20 atoms, 120 k-points): 15 s on 16 vCPUs (AMD EPYC)."]}}